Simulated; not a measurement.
{"formula": "Cu2Au13", "space_group": "P-1", "property": "electric field gradients and quadrupole couplings", "method": {"name": "r²SCAN", "program": "dft", "known_error": "These runs use's own PAW data, which differ from the ground state's."}, "notes": ["The gradients are for atoms at rest. Vzz is the tensor's principal value of largest size. A coupling is the size of eQVzz/h, for the isotope's tabulated quadrupole moment Q (Stone, IAEA, INDC(NDS)-0833, 2021). A site's number counts its element's sites in the structure's order.", "Spin–orbit coupling is left out, which can move the gradients at and beside Au. In our tests it moved some heavy elements' by next to nothing, and Bi's in Bi₂Se₃ by over half."], "caution": "Some of these results are doubtful; see the notes after them.", "structure": {"cell": {"a": 5.008, "b": 7.032, "c": 7.617, "alpha": 71.16, "beta": 84.1, "gamma": 88.97}, "sites": [["Cu", "2i", 0.1326, 0.2675, 0.2011], ["Au", "1a", 0, 0, 0], ["Au", "2i", 0.0672, 0.1298, 0.5973], ["Au", "2i", 0.1942, 0.3995, 0.808], ["Au", "2i", 0.2653, 0.5298, 0.3965], ["Au", "2i", 0.3288, 0.6621, 0.9989], ["Au", "2i", 0.4, 0.7961, 0.6064], ["Au", "2i", 0.4564, 0.9403, 0.2007]], "relaxed_in": "r²SCAN", "starting_structure": "a calculated one from the Alexandria database"}, "values": {"sites": {"Cu": {"Vzz_1e21_V_per_m2": null}, "Au1": {"Vzz_1e21_V_per_m2": 4.3, "asymmetry": 0.88, "Vzz_axis": "at 66° to its shortest bond (to Au)", "isotope": "197Au", "quadrupole_coupling_size_MHz": 56.8, "highest_NQR_line_MHz": 31.9}, "Au2": {"Vzz_1e21_V_per_m2": 2.62, "asymmetry": 0.45, "Vzz_axis": "at 80° to its shortest bond (to Au)", "isotope": "197Au", "quadrupole_coupling_size_MHz": 34.7, "highest_NQR_line_MHz": 17.9}, "Au3": {"Vzz_1e21_V_per_m2": -4.85, "asymmetry": 0.22, "Vzz_axis": "at 44° to its shortest bond (to Au)", "isotope": "197Au", "quadrupole_coupling_size_MHz": 64.1, "highest_NQR_line_MHz": 32.3}, "Au4": {"Vzz_1e21_V_per_m2": -2.33, "asymmetry": 0.79, "Vzz_axis": "at 20° to its shortest bond (to Au)", "isotope": "197Au", "quadrupole_coupling_size_MHz": 30.8, "highest_NQR_line_MHz": 16.9}, "Au5": {"Vzz_1e21_V_per_m2": -2.98, "asymmetry": 0.83, "Vzz_axis": "at 39° to its shortest bond (to Au)", "isotope": "197Au", "quadrupole_coupling_size_MHz": 39.4, "highest_NQR_line_MHz": 21.8}, "Au6": {"Vzz_1e21_V_per_m2": 3.32, "asymmetry": 0.63, "Vzz_axis": "at 72° to its shortest bond (to Au)", "isotope": "197Au", "quadrupole_coupling_size_MHz": 43.9, "highest_NQR_line_MHz": 23.4}, "Au7": {"Vzz_1e21_V_per_m2": 3.79, "asymmetry": 0.48, "Vzz_axis": "towards a neighbouring Cu", "isotope": "197Au", "quadrupole_coupling_size_MHz": 50.1, "highest_NQR_line_MHz": 26.0}}}, "ground_state": {"method": "r²SCAN", "program": "dft", "energy_above_hull_meV_per_atom": 13, "magnetic_order": "none"}, "notes_on_the_results": {"notes": ["In 10²¹ V/m², Vzz comes out as −0.31 (asymmetry 0.46) at Cu. That isn't given as a value, since it changes much with the k-points.", "At Au1, a coarser mesh of k-points changes the gradient by 6%.", "At Au2, a coarser mesh of k-points changes the gradient by 11%.", "At Au3, a coarser mesh of k-points changes the gradient by 7%.", "At Au4, a coarser mesh of k-points changes the gradient by 12%.", "At Au5, a coarser mesh of k-points changes the gradient by 8%.", "At Au6, a coarser mesh of k-points changes the gradient by 8%.", "At Au7, a coarser mesh of k-points changes the gradient by 10%.", "By Löwdin's projections in the DFT code, Au1's d orbitals hold 9.77 electrons, and dxy + dx²−y² − (dxz + dyz)/2 − dz² is −0.01, with z along the axis of Vzz; Au3's d orbitals hold 9.78 electrons, and dxy + dx²−y² − (dxz + dyz)/2 − dz² is +0.01, with z along the axis of Vzz; Au7's d orbitals hold 9.78 electrons, and dxy + dx²−y² − (dxz + dyz)/2 − dz² is −0.01, with z along the axis of Vzz. These counts move charge from anions to cations, so they compare only between sites with like neighbours, and to about 0.03 electron. A positive imbalance makes Vzz more positive, but uneven p orbitals, which aren't counted, often outweigh it.", "The gradient at Au1, Au2, Au3, Au4, Au5, Au6 and Au7 is less sure than the known error says. Those of linear gold(I) were 11 to 38% too small, and those of square-planar gold(III) up to 1.9 mm/s off, most of all where the measured one is near zero.", "Where the asymmetry is near 1, Vzz's sign and axis say little."]}, "run_times": {"this_property": ["r²SCAN single point with electric field gradients (15 atoms, 792 k-points): 2.0 min on 16 vCPUs (Intel Xeon).", "r²SCAN single point with electric field gradients on a coarser k-mesh as a check (15 atoms, 360 k-points): 82 s on 16 vCPUs (Intel Xeon).", "r²SCAN single point (15 atoms, 360 k-points): 38 s on 16 vCPUs (AMD EPYC).", "Together these used 63 vCPU-minutes."]}}